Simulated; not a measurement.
{"formula": "LaMgIn2", "space_group": "P4/mmm", "property": "orbital make-up of the electronic states", "method": {"name": "r²SCAN, with Löwdin's projections of the states", "program": "our DFT code", "known_error": "In our tests on 61 crystals, our DFT code and VASP agreed within 0.05 eV on a centre and 1 point on a share nine times in ten, but another choice of orbitals often changes a share by 10 to 60% of itself, and typically moves a centre by 0.1 eV, or by 0.3 for an early metal's d and 0.7 for a metal's p."}, "notes": ["Our DFT code projects the states on free atoms' orbitals, made orthogonal by Löwdin's method, and our own script averages over energy, so counts and shares are approximate.", "A shell's centre is the mean energy of the middle 80% of its filled states, over all its element's atoms, and its marks are the means around their 10% and 90% points. Its count includes its share of the bonds, so a formally empty shell has one too.", "Energies are from the Fermi level, and states are counted down to −12 eV, or −17 for La 5d, In 5s and In 5p. A shell may have gaps between its marks, so its centre is a mean and needn't be a level. Weight in a distant band can pull a mark far out, and the centre too.", "Densities of states are of both spins, and are converged to about 5%, except beside narrow peaks and in dips. Those at the Fermi level are averaged over about 0.1 eV, so beside a steep edge they take in its tail.", "The rest of the states lies in shells that aren't named, such as most elements' outer s, or in no orbital, as between the atoms. Most metals' empty p shells aren't projected on, so their neighbours' counts and shares take in part of that weight.", "The d shell of La is wide enough to take in part of the neighbours' states, so its weight in the filled states and at the Fermi level can be too high.", "The f shell of La is empty in the free atom, so its count is mixed in from other states, and its weight in the filled states and at the Fermi level depends much on the projection.", "These states are calculated without spin–orbit coupling, which would split In 5p."], "structure": {"cell": {"a": 4.791, "c": 4.677}, "sites": [["La", "1a", 0, 0, 0], ["Mg", "1c", 0.5, 0.5, 0], ["In", "2e", 0, 0.5, 0.5]], "relaxed_in": "r²SCAN", "starting_structure": "a calculated one from the Alexandria database"}, "values": {"filled_shells": {"La 5d": {"electrons_per_atom": 2.7, "centre_eV": -1.64, "lower_mark_eV": -5.0, "upper_mark_eV": -0.4}, "La 4f": {"electrons_per_atom": 0.1, "centre_eV": -1.16, "lower_mark_eV": -3.7, "upper_mark_eV": -0.2}, "In 5s": {"electrons_per_atom": 1.2, "centre_eV": -5.15, "lower_mark_eV": -6.9, "upper_mark_eV": -2.6}, "In 5p": {"electrons_per_atom": 2.2, "centre_eV": -1.92, "lower_mark_eV": -5.5, "upper_mark_eV": -0.5}}, "states_at_the_fermi_level_per_eV_per_atom": 0.36, "mean_states_per_eV_per_atom_in_ranges_from_the_fermi_level": {"−1.5 to 0 eV": 0.71, "−0.3 to 0 eV": 0.38, "0 to 0.3 eV": 0.36, "0 to 1.5 eV": 0.5}, "shares_at_the_fermi_level_percent": {"La 5d": 45, "In 5p": 39, "La 4f": 4, "In 5s": 4, "the rest": 8}, "states_at_the_fermi_level_per_eV_per_atom_of_its_element": {"La 5d": 0.63, "La 4f": 0.058, "In 5s": 0.028, "In 5p": 0.28}}, "ground_state": {"method": "r²SCAN", "program": "our DFT code", "energy_above_hull_meV_per_atom": 36, "magnetic_order": "none"}, "notes_on_the_results": {"notes": ["Within 1.5 eV of the Fermi level the density of states, per eV and atom and averaged over about 0.1 eV, is highest (1.05) at −0.70 eV. It stays above half of that from −1.48 to −0.33 eV. Within 1.5 eV of the Fermi level it is lowest (0.34) at +0.05 eV."]}, "run_times": {"this_property": ["Our DFT code, r²SCAN single point with density of states (4 atoms, 8×8×8 k-mesh, 14×14×14 k-mesh for the density of states): 25 s on 4 vCPUs (AMD EPYC)."]}}